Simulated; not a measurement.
{"formula": "BaZrS3", "space_group": "Cc", "property": "lattice thermal conductivity", "of": {"temperature_K": 300}, "method": {"name": "harmonic phonons by finite displacements in r²SCAN+rVV10", "program": "Our DFT code for the forces and phonopy 4.13 for the interpolation, with our own scripts for the force constants and sums", "known_error": "In our tests of r²SCAN, 11 of 136 crystals with a measured structure had an imaginary mode, and in 7 crystals whose lowest mode was at 20i to 73i cm⁻¹, VASP's lay within 9 cm⁻¹ of it."}, "notes": ["Wavevectors q are in the reciprocal axes of the conventional cell. After ≡ comes the shortest equivalent one."], "caution": "The crystal's structure or ground state is in some doubt; see the notes after the results.", "structure": {"cell": {"a": 6.899, "b": 11.895, "c": 6.325, "beta": 100.16}, "sites": [["Ba", "4a", 0, 0.172, 0], ["Zr", "4a", 0.0069, 0.4921, 0.7363], ["S", "4a", 0.0054, 0.3299, 0.4853], ["S", "4a", 0.2498, 0.0826, 0.442], ["S", "4a", 0.2639, 0.4161, 0.045]], "relaxed_in": "r²SCAN+rVV10", "starting_structure": "a calculated one from the Alexandria database"}, "values": {"conductivity_W_per_m_K": null}, "ground_state": {"method": "r²SCAN+rVV10", "program": "our DFT code", "energy_above_hull_meV_per_atom": 66, "magnetic_order": "none"}, "notes_on_the_results": {"notes": ["No conductivity was calculated, since the Boltzmann equation needs every phonon to be real.", "There are imaginary modes at 1 of the 6 wavevectors that were calculated. The lowest calculated mode is 30i cm⁻¹ at the zone-boundary point q = (1, 0, 0) ≡ (0, 1, 0). It has 39% of its kinetic energy on S, 35% on Zr and 26% on Ba, and moves the atoms mostly along c. S moves furthest. So the crystal would distort at 0 K, unless zero-point motion prevents it. Heat can make such a structure stable, which harmonic phonons can't show.", "The remaining notes are on the crystal's structure and ground state.", "The crystal lies 66 meV per atom above another structure of this formula, one from the Materials Project in space group Pnma.", "At its size, the gap in r²SCAN+rVV10 is typically 20 to 40% too narrow, by our tests, and can be under half the real one."]}, "run_times": {"this_property": ["Our DFT code, r²SCAN+rVV10 single point, 138 runs: from 12 s (10 atoms, 240 k-points) to 81 s (20 atoms, 120 k-points) on 16 vCPUs, summing to 84 min.", "Our DFT code, r²SCAN DFPT permittivity and Born charges with their ground state (10 atoms, 160 k-points, 600-point k-mesh for the density and further k-points of its own for the field's response): 2.5 min on 16 vCPUs (Intel Xeon).", "phonopy, phonon spectrum and thermal properties from given force constants (10 atoms): 3 s on 4 vCPUs (AMD EPYC).", "phonopy, phonon density of states from given force constants (10 atoms): 3 s on 4 vCPUs (AMD EPYC).", "Together these used 23 vCPU-hours."]}}